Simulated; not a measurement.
{"formula": "CrFeCoAl", "space_group": "F-43m", "property": "plasma frequency and Fermi velocity", "method": {"name": "r²SCAN", "program": "The DFT code and BoltzTraP2 26.3.1", "known_error": "In our tests on 28 metals, its plasma frequencies missed the measured ones by 13% in the median and were mostly too high, most of all in the magnets Fe and FeSn, at 1.7 and 2.6 times the measured."}, "notes": ["BoltzTraP2 interpolated the bands from 364 irreducible k-points. The sums over the Fermi surface are at 300 K, without spin–orbit coupling. The plasma frequency is Drude's, unscreened. All electrons are taken to have one mean free path λ, which isn't calculated. Correlations that make electrons heavier are left out.", "These are the figures of the magnetic order that is given, and can change much with that order.", "The remaining notes are on the crystal's structure and ground state.", "r²SCAN puts the magnetic metals Cr, Fe and Co too low in energy beside many of their compounds, so one that has been made can seem unstable, most of all where that element is among its competing phases.", "r²SCAN can give a metal moments that are too large, or that the real one lacks, and can choose the wrong order."], "caution": "Some of these results are doubtful; see the notes after them.", "structure": {"cell": {"a": 5.741}, "sites": [["Cr", "4a", 0, 0, 0], ["Fe", "4c", 0.25, 0.25, 0.25], ["Co", "4d", 0.75, 0.75, 0.75], ["Al", "4b", 0.5, 0.5, 0.5]], "relaxed_in": "r²SCAN", "starting_structure": "a calculated one from the Open Quantum Materials Database"}, "values": {"plasma_frequency_eV": 0.55, "rms_fermi_velocity_1e5_m_per_s": 1.13, "resistivity_times_mean_free_path_1e-16_ohm_m2": 201, "spin_polarisation_of_current_percent": 60}, "ground_state": {"method": "r²SCAN", "program": "dft", "energy_above_hull_meV_per_atom": 173, "magnetic_order": "ferrimagnetic"}, "notes_on_the_results": {"notes": ["The mean plasma frequency is 0.49 eV for the majority spin and 0.24 eV for the minority spin, which add in squares. In these sums the two spins have 0.09 and 0.01 states per eV and atom, with root-mean-square velocities of 1.07 and 1.50 × 10⁵ m/s. With one relaxation time, the current's spin polarisation is 60%, in favour of the majority spin.", "In this method it has few carriers, whose number rests on a slight overlap of the bands, so these figures are only rough."]}, "run_times": {"this_property": ["r²SCAN single point with band energies, 5 runs (4 atoms, 16×16×16 k-mesh, spin-polarised): from 20 s (bands at 72 k-points) to 54 s (bands at 364 k-points) on 4 vCPUs (Intel Xeon), summing to 3.0 min.", "BoltzTraP2, band interpolation and Boltzmann transport, 3 runs (4 atoms, 10 bands): from 4 s (72 irreducible k-points) to 7 s (145 irreducible k-points) on 4 vCPUs (AMD EPYC), summing to 17 s.", "Together these used 13 vCPU-minutes."]}}